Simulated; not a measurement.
{"material": "Ni(111) on MgWO₄(010) (wolframite structure)", "family": "metal films on oxides and halides", "design": {"metal": "Ni(111)", "substrate": "MgWO4(010)"}, "interface": "Ni(111) on MgWO₄(010) (wolframite structure)", "metal_structure": "fcc", "model": "A clean film on a clean face, at 0 K. It is strained to a common cell with at least six of its atoms to a layer, and never to a smaller one or a multiple of that, even where the two lattices match, so it usually meets the face at many different sites. The work of adhesion is the work to part them, or twice the metal's surface energy if that is less. The contact angle follows from it by the Young–Dupré equation.", "method": "r²SCAN+rVV10 with PAW at 450 eV, in the DFT code. The learned potential PET-MAD searched for the face's reconstruction and the film's placing, and DFT relaxed the lowest that it found, with the ceramic's lower half held and the film's outer layers rigid. There is no dipole correction. Each material's crystal and surface energy, and an insulator's band edges, were calculated once beforehand, and aren't among this design's timed runs.", "check_against_measurements": {"summary": "The work of adhesion was compared with published wetting, mostly read at second hand (Harding 1970, Ogino 1973, Li 1992, Gladkikh 2015, and others). Nearly all is of liquid drops, whose works were divided by 0.78, the median ratio of the liquids' measured tensions to the calculated surface energies. On 46 pairs, changes were 0.73 J/m² off, against 0.84 for predicting none, but changes of substrate alone were no better than predicting none, and Fe, Co and Ni on silica came out about 1 J/m² too low. So the least change is supported only for a change of metal. A single contact angle, fitted to all pairs, does better, at 0.60. Pairs that reacted in the laboratory were left out, though some are allowed here, such as Ti on MgO. The angle was not scored, and the height and the barrier are unchecked. Three pairs that were found later, on Y₂O₃ and BaTiO₃, were missed by 0.4 to 0.6 J/m², and leave those figures nearly as they are. Only 16 of the listed crystals were compared, so the rest are unchecked, as are films of Sb, Bi and compounds.", "properties": {"work of adhesion": {"bar": "missed, with an error in a change of 0.73 J/m² where at most 0.45 was allowed, and 73% of signs right where 80% were needed", "least_change_taken_as_resolved": "0.8 J/m²"}}, "failed": {"a work of adhesion's change between two substrates": "an error in a change of 0.68 J/m², against a bar of 0.45 and 0.60 for predicting no change"}}, "warnings": ["A barrier below about 1 eV may be no barrier at all, since r²SCAN's Fermi level stops near its own conduction edge, which lies up to 0.8 eV below HSE06's.", "The pair was screened for reactions by a potential with no spin, which can miss this metal's.", "There is no Hubbard U, and no spin unless the metal is a magnet, so electrons that pass to the oxide's cations are poorly described."], "work_of_adhesion_J_per_m2": 0.86, "work_to_part_J_per_m2": 0.86, "work_to_part_before_sides_relax_J_per_m2": 1.11, "work_to_part_by_PET_MAD_J_per_m2": 0.55, "given_back_as_sides_relax_J_per_m2": {"film": 0.1, "ceramic": 0.15}, "contact_angle_degrees": 131, "metal_surface_energy_J_per_m2": 2.47, "ceramic_surface_energy_mean_of_both_faces_J_per_m2": 0.84, "first_layer_above_highest_ceramic_atom_angstrom": 2.04, "first_layer_to_nearest_ceramic_atom": {"Ni–O": {"least_angstrom": 2.03, "mean_angstrom": 2.48, "film_atoms": 13, "film_atoms_near_the_least": 6, "near_means_within_angstrom": 0.35}, "Ni–Mg": {"least_angstrom": 2.61, "mean_angstrom": 3.14, "film_atoms": 13, "film_atoms_near_the_least": 4, "near_means_within_angstrom": 0.35}, "Ni–W": {"least_angstrom": 3.37, "mean_angstrom": 3.76, "film_atoms": 13, "film_atoms_near_the_least": 7, "near_means_within_angstrom": 0.35}}, "in_the_top_angstrom_of_a_cell_of_the_bare_face": "2 O and 1 Mg", "area_angstrom2": 68.8, "film_principal_strains": [0.0474, -0.0292], "angle_as_laid_between_film_shortest_in_plane_bond_and_face_shortest_repeat_degrees": 8.6, "k_mesh": [4, 3, 1], "electron_barrier_with_HSE06_edges_eV": 0.78, "ceramic_HSE06_gap_on_its_mesh_eV": 4.88, "barrier_range_over_the_middle_atoms_eV": 0.2, "barrier_definition": "The bulk's HSE06 conduction edge, lined up on the electrostatic potential at the slab's middle atoms, less the slab's r²SCAN+rVV10 Fermi level. The range is the span of those atoms' line-ups. That span is between single sites of a thin, relaxed slab, and isn't the mean's error. In 173 test designs the innermost atoms alone moved the mean by at most about 0.25 eV.", "bulk_HSE06_and_r2SCAN_edges_seconds_on_16_CPUs": 31, "crystals": ["MgWO₄ is indexed in P2/c, with a = 4.668 Å, b = 5.663 Å, c = 4.911 Å, β = 90.5°, as DFT relaxed it. It started from the Crystallography Open Database's entry 9013903, which PET-MAD relaxed first."], "structure_relaxed_by_PET_MAD": {"cell_angstrom": [[-4.872, -4.668, 0.0], [4.987, -9.337, 0.0], [0.0, 0.0, 29.019]], "elements": ["O", "O", "O", "O", "O", "O", "Mg", "Mg", "Mg", "W", "W", "W", "O", "O", "O", "O", "O", "O", "O", "O", "O", "O", "O", "O", "W", "W", "W", "Mg", "Mg", "Mg", "O", "O", "O", "O", "O", "O", "O", "O", "O", "O", "O", "O", "Mg", "Mg", "Mg", "W", "W", "W", "O", "O", "O", "O", "O", "O", "O", "O", "O", "O", "O", "O", "W", "W", "W", "Mg", "Mg", "Mg", "O", "O", "O", "O", "O", "O", "Ni", "Ni", "Ni", "Ni", "Ni", "Ni", "Ni", "Ni", "Ni", "Ni", "Ni", "Ni", "Ni", "Ni", "Ni", "Ni", "Ni", "Ni", "Ni", "Ni", "Ni", "Ni", "Ni", "Ni", "Ni", "Ni", "Ni", "Ni", "Ni", "Ni", "Ni", "Ni", "Ni", "Ni", "Ni", "Ni", "Ni", "Ni", "Ni", "Ni", "Ni", "Ni", "Ni", "Ni", "Ni", "Ni", "Ni", "Ni", "Ni", "Ni", "Ni", "Ni"], "positions_angstrom": [[-2.027, -8.118, 5.506], [-2.065, -3.45, 5.506], [2.884, -8.118, 5.506], [-0.29, -5.864, 5.5], [-0.328, -1.196, 5.5], [-0.251, -10.532, 5.5], [1.279, -4.656, 6.029], [-3.632, -4.656, 6.029], [1.317, -9.325, 6.029], [-1.159, -6.986, 6.571], [-1.197, -2.318, 6.571], [-1.121, -11.654, 6.571], [0.312, -3.357, 7.076], [0.388, -12.694, 7.076], [0.35, -8.025, 7.076], [-2.674, -5.964, 7.076], [2.275, -10.632, 7.076], [2.237, -5.964, 7.076], [-0.244, -5.981, 8.261], [-0.282, -1.312, 8.261], [-0.205, -10.649, 8.261], [-2.093, -8.019, 8.265], [-2.131, -3.351, 8.265], [2.818, -8.019, 8.265], [-3.622, -7.005, 8.715], [1.326, -11.674, 8.715], [1.288, -7.005, 8.715], [-1.151, -9.337, 9.537], [-1.189, -4.668, 9.537], [3.759, -9.337, 9.537], [-2.893, -5.802, 9.818], [2.056, -10.47, 9.818], [2.017, -5.802, 9.818], [0.514, -3.535, 9.818], [0.591, -12.871, 9.818], [0.552, -8.203, 9.818], [-1.913, -8.205, 11.219], [-1.936, -3.529, 11.224], [3.005, -8.209, 11.197], [-0.446, -5.807, 11.224], [-0.468, -1.134, 11.223], [-0.392, -10.469, 11.202], [1.254, -4.664, 11.434], [-3.634, -4.678, 11.436], [1.305, -9.341, 11.445], [-1.179, -7.011, 12.315], [-1.204, -2.328, 12.319], [3.741, -7.007, 12.284], [0.339, -3.352, 12.788], [0.416, -12.696, 12.736], [0.364, -8.03, 12.773], [-2.72, -5.985, 12.787], [2.244, -10.644, 12.782], [2.193, -5.984, 12.723], [-0.253, -5.984, 13.962], [-0.3, -1.318, 13.997], [-0.227, -10.661, 13.947], [-2.078, -8.018, 13.992], [-2.131, -3.36, 13.966], [2.844, -8.015, 13.941], [1.248, -2.334, 14.421], [1.291, -11.718, 14.373], [1.319, -6.957, 14.358], [-1.069, -9.302, 15.112], [-1.188, -4.671, 15.069], [3.686, -9.363, 15.118], [-2.804, -5.86, 15.572], [2.008, -10.567, 15.583], [2.1, -5.776, 15.476], [0.424, -3.485, 15.56], [0.514, -12.886, 15.518], [0.618, -8.119, 15.565], [1.52, -22.078, 17.478], [1.299, -24.548, 17.486], [0.105, -18.048, 17.448], [-0.313, -20.587, 17.653], [-0.652, -23.151, 17.726], [3.865, -20.976, 17.639], [-1.491, -14.116, 17.731], [-1.833, -16.682, 17.621], [-2.252, -19.251, 17.448], [2.349, -17.044, 17.686], [2.01, -19.544, 17.447], [0.726, -13.082, 17.466], [0.361, -15.588, 17.672], [2.374, -20.92, 19.504], [2.002, -23.406, 19.552], [0.838, -16.96, 19.574], [0.528, -19.429, 19.507], [0.137, -21.946, 19.588], [-0.193, -24.51, 19.568], [-0.674, -12.984, 19.582], [-1.066, -15.526, 19.597], [-1.403, -18.071, 19.47], [-1.767, -20.518, 19.572], [2.748, -18.41, 19.591], [-3.308, -16.608, 19.52], [1.212, -14.409, 19.525], [3.204, -19.747, 21.518], [2.847, -22.261, 21.518], [1.661, -15.797, 21.518], [1.304, -18.311, 21.518], [0.946, -20.824, 21.518], [0.589, -23.338, 21.518], [0.118, -11.847, 21.518], [-0.24, -14.36, 21.518], [-0.597, -16.874, 21.518], [-0.954, -19.388, 21.518], [-1.311, -21.902, 21.518], [-2.497, -15.438, 21.518], [-2.854, -17.952, 21.518], [1.461, -22.141, 23.519], [1.104, -24.655, 23.519], [-0.082, -18.191, 23.519], [-0.44, -20.705, 23.519], [-0.797, -23.218, 23.519], [3.719, -21.064, 23.519], [-1.626, -14.241, 23.519], [-1.983, -16.754, 23.519], [-2.34, -19.268, 23.519], [2.175, -17.114, 23.519], [1.818, -19.627, 23.519], [0.632, -13.164, 23.519], [0.275, -15.677, 23.519]]}, "structure_relaxed_by_DFT": {"cell_angstrom": [[-4.872, -4.668, 0.0], [4.987, -9.337, 0.0], [0.0, 0.0, 29.019]], "elements": ["O", "O", "O", "O", "O", "O", "Mg", "Mg", "Mg", "W", "W", "W", "O", "O", "O", "O", "O", "O", "O", "O", "O", "O", "O", "O", "W", "W", "W", "Mg", "Mg", "Mg", "O", "O", "O", "O", "O", "O", "O", "O", "O", "O", "O", "O", "Mg", "Mg", "Mg", "W", "W", "W", "O", "O", "O", "O", "O", "O", "O", "O", "O", "O", "O", "O", "W", "W", "W", "Mg", "Mg", "Mg", "O", "O", "O", "O", "O", "O", "Ni", "Ni", "Ni", "Ni", "Ni", "Ni", "Ni", "Ni", "Ni", "Ni", "Ni", "Ni", "Ni", "Ni", "Ni", "Ni", "Ni", "Ni", "Ni", "Ni", "Ni", "Ni", "Ni", "Ni", "Ni", "Ni", "Ni", "Ni", "Ni", "Ni", "Ni", "Ni", "Ni", "Ni", "Ni", "Ni", "Ni", "Ni", "Ni", "Ni", "Ni", "Ni", "Ni", "Ni", "Ni", "Ni", "Ni", "Ni", "Ni", "Ni", "Ni", "Ni"], "positions_angstrom": [[-2.027, -8.118, 5.506], [-2.065, -3.45, 5.506], [2.884, -8.118, 5.506], [-0.29, -5.864, 5.5], [-0.328, -1.196, 5.5], [-0.251, -10.532, 5.5], [1.279, -4.656, 6.029], [-3.632, -4.656, 6.029], [1.317, -9.325, 6.029], [-1.159, -6.986, 6.571], [-1.197, -2.318, 6.571], [-1.121, -11.654, 6.571], [0.312, -3.357, 7.076], [0.388, -12.694, 7.076], [0.35, -8.025, 7.076], [-2.674, -5.964, 7.076], [2.275, -10.632, 7.076], [2.237, -5.964, 7.076], [-0.244, -5.981, 8.261], [-0.282, -1.312, 8.261], [-0.205, -10.649, 8.261], [-2.093, -8.019, 8.265], [-2.131, -3.351, 8.265], [2.818, -8.019, 8.265], [-3.622, -7.005, 8.715], [1.326, -11.674, 8.715], [1.288, -7.005, 8.715], [-1.151, -9.337, 9.537], [-1.189, -4.668, 9.537], [3.759, -9.337, 9.537], [-2.893, -5.802, 9.818], [2.056, -10.47, 9.818], [2.017, -5.802, 9.818], [0.514, -3.535, 9.818], [0.591, -12.871, 9.818], [0.552, -8.203, 9.818], [-1.913, -8.202, 11.197], [-1.937, -3.528, 11.199], [3.003, -8.203, 11.183], [-0.445, -5.805, 11.197], [-0.468, -1.133, 11.196], [-0.393, -10.468, 11.183], [1.255, -4.661, 11.466], [-3.635, -4.674, 11.466], [1.304, -9.336, 11.473], [-1.176, -7.007, 12.305], [-1.207, -2.326, 12.306], [3.742, -7.002, 12.284], [0.334, -3.352, 12.757], [0.413, -12.689, 12.71], [0.366, -8.023, 12.741], [-2.718, -5.984, 12.753], [2.241, -10.644, 12.746], [2.196, -5.981, 12.706], [-0.263, -5.974, 13.935], [-0.307, -1.307, 13.959], [-0.236, -10.649, 13.936], [-2.078, -8.025, 13.96], [-2.121, -3.36, 13.935], [2.848, -8.017, 13.934], [1.244, -2.331, 14.39], [1.297, -11.702, 14.355], [1.311, -6.965, 14.348], [-1.105, -9.31, 15.14], [-1.188, -4.665, 15.076], [3.71, -9.358, 15.142], [-2.827, -5.863, 15.542], [2.031, -10.567, 15.545], [2.059, -5.781, 15.472], [0.442, -3.455, 15.558], [0.538, -12.878, 15.48], [0.589, -8.115, 15.526], [1.53, -22.092, 17.526], [1.244, -24.553, 17.535], [0.066, -18.064, 17.481], [-0.328, -20.619, 17.644], [-0.686, -23.152, 17.732], [3.843, -20.98, 17.644], [-1.507, -14.132, 17.737], [-1.863, -16.683, 17.62], [-2.259, -19.236, 17.479], [2.323, -17.048, 17.677], [1.964, -19.556, 17.484], [0.712, -13.084, 17.493], [0.349, -15.589, 17.674], [2.384, -20.918, 19.541], [2.02, -23.413, 19.588], [0.848, -16.959, 19.594], [0.51, -19.453, 19.528], [0.144, -21.961, 19.611], [-0.196, -24.505, 19.589], [-0.676, -12.986, 19.6], [-1.055, -15.53, 19.612], [-1.406, -18.047, 19.5], [-1.754, -20.525, 19.586], [2.739, -18.411, 19.59], [-3.312, -16.612, 19.556], [1.212, -14.427, 19.559], [3.223, -19.742, 21.557], [2.866, -22.256, 21.557], [1.68, -15.792, 21.557], [1.322, -18.306, 21.557], [0.965, -20.819, 21.557], [0.608, -23.333, 21.557], [0.136, -11.842, 21.557], [-0.221, -14.356, 21.557], [-0.578, -16.869, 21.557], [-0.935, -19.383, 21.557], [-1.292, -21.897, 21.557], [-2.478, -15.433, 21.557], [-2.836, -17.946, 21.557], [1.48, -22.136, 23.558], [1.122, -24.65, 23.558], [-0.064, -18.186, 23.558], [-0.421, -20.7, 23.558], [-0.778, -23.213, 23.558], [3.737, -21.059, 23.558], [-1.607, -14.236, 23.558], [-1.964, -16.75, 23.558], [-2.321, -19.263, 23.558], [2.194, -17.109, 23.558], [1.837, -19.622, 23.558], [0.651, -13.158, 23.558], [0.294, -15.672, 23.558]]}, "run_times": ["search of a film's placings with PET-MAD (124 atoms): 214 s on 16 vCPUs (AMD EPYC).", "r²SCAN+rVV10 relaxation of a slab (124 atoms): 955 s on 60 vCPUs (Intel Xeon).", "r²SCAN+rVV10 relaxation of a slab, 4 runs (52 to 72 atoms): 53 to 560 s each on 16 vCPUs (AMD EPYC, Intel Xeon).", "r²SCAN+rVV10 levels of a slab (124 atoms): 242 s on 60 vCPUs (Intel Xeon)."]}